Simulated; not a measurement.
{"formula": "Ta2ZnAl", "space_group": "Amm2", "property": "electric field gradients and quadrupole couplings", "method": {"name": "r²SCAN", "program": "dft", "known_error": "In our tests on 74 crystals, 83 quadrupole couplings of various elements lay typically 10% from the measured ones, and within 25% four times in five, though small ones can be far off."}, "notes": ["The gradients are for atoms at rest. Vzz is the tensor's principal value of largest size. A coupling is the size of eQVzz/h, for the isotope's tabulated quadrupole moment Q (Stone, IAEA, INDC(NDS)-0833, 2021). A site's number counts its element's sites in the structure's order.", "Spin–orbit coupling is left out, which can move the gradients at and beside Ta. In our tests it moved some heavy elements' by next to nothing, and Bi's in Bi₂Se₃ by over half."], "caution": "Some of these results are doubtful; see the notes after them.", "values": {"sites": {"Ta1": {"Vzz_1e21_V_per_m2": -28.9, "asymmetry": 0.07, "isotope": "181Ta", "quadrupole_coupling_size_MHz": 2217, "highest_NQR_line_MHz": 475}, "Ta2": {"Vzz_1e21_V_per_m2": -27.3, "asymmetry": 0.17, "isotope": "181Ta", "quadrupole_coupling_size_MHz": 2089, "highest_NQR_line_MHz": 446}, "Zn": {"Vzz_1e21_V_per_m2": 3.7, "asymmetry": 0.44, "isotope": "67Zn", "quadrupole_coupling_size_MHz": 10.9, "highest_NQR_line_MHz": 3.16}, "Al": {"Vzz_1e21_V_per_m2": 1.78, "asymmetry": 0.35, "Vzz_axis": "along b", "isotope": "27Al", "quadrupole_coupling_size_MHz": 6.33, "highest_NQR_line_MHz": 1.86}}}, "structure": {"cell": {"a": 4.114, "b": 2.979, "c": 10.582}, "sites": [["Ta", "2a", 0, 0, 0], ["Ta", "2b", 0.5, 0, 0.3461], ["Zn", "2a", 0, 0, 0.74], ["Al", "2b", 0.5, 0, 0.608]], "relaxed_in": "r²SCAN", "starting_structure": "a calculated one from the Alexandria database"}, "ground_state": {"method": "r²SCAN", "program": "dft", "energy_above_hull_meV_per_atom": 113, "magnetic_order": "none"}, "notes_on_the_results": {"notes": ["By Löwdin's projections, Al's p orbital along the axis of Vzz holds 0.81 electrons, and the two across it 0.98 each on average. These counts move charge from anions to cations, so they compare only between sites with like neighbours, and to about 0.03 electron. In our tests an imbalance of under 0.2 electron followed the gradient poorly.", "At Ta1, Ta2 and Zn, a coarser mesh of k-points may change the gradient by up to a quarter, or by 0.04 × 10²¹ V/m² where it is small."]}, "run_times": {"this_property": ["r²SCAN single point with electric field gradients, 2 runs (4 atoms): 16 s (6,000 k-points) and 34 s (16,128 k-points) on 16 vCPUs (AMD EPYC).", "r²SCAN single point (4 atoms, 3,600 k-points): 31 s on 4 vCPUs (AMD EPYC).", "Together these used 15 vCPU-minutes."]}}